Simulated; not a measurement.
{"formula": "V2Rh3Ir3", "space_group": "Pmmm", "property": "optical response and colour of a metal", "method": {"name": "r²SCAN", "program": "dft", "known_error": "In our tests on 21 metals, its reflectance near 633 nm missed the measured one by 4 percentage points in the median, but by 19 to 28 in copper, TiN and AuAl₂, and in an earlier test by 38 in VN."}, "notes": ["The spectrum is that of independent particles, without local fields or spin–orbit coupling. The free electrons' damping isn't calculated, but taken as 0.1 eV. The transitions between bands are smeared by 0.1 eV, and their lifetimes, which would smooth peaks and dips, are left out.", "A reflectance is a flat surface's at normal incidence, and the colour is that of its mirror reflection in daylight. They and ε are means over polarisations. The film is free-standing and has that mean ε, and the sunlight is AM1.5G. The sphere is far smaller than the wavelength, and a value for a range is a mean over photon energy.", "The lowest plasmon is taken as the first energy at which ε₁ rises through zero with an ε₂ under 2, or under 5 if that zero is sharp."], "structure": {"cell": {"a": 3.79, "b": 3.814, "c": 7.539}, "sites": [["V", "2q", 0, 0, 0.2499], ["Rh", "1e", 0, 0.5, 0], ["Rh", "2t", 0.5, 0.5, 0.2495], ["Ir", "1b", 0.5, 0, 0], ["Ir", "1d", 0.5, 0, 0.5], ["Ir", "1g", 0, 0.5, 0.5]], "relaxed_in": "r²SCAN", "starting_structure": "a calculated one from the Alexandria database"}, "values": {"unscreened_plasma_energy_of_free_electrons_eV": 5.36, "least_unscreened_plasma_energy_over_polarisations_eV": 5.06, "polarisation_of_plasmon_and_onset": "none, as they are those of the mean ε", "lowest_plasmon_eV": null, "interband_onset_eV": null, "reflectance_percent": {"450 nm": 76, "550 nm": 72, "633 nm": 70, "650 nm": 69}, "permittivity_at_633_nm": {"ε1": -1.8, "ε2": 59}, "interband_ε2": {"0.5 eV": 40, "0.75 eV": 61, "1 eV": 75, "1.25 eV": 72, "1.5 eV": 67, "2 eV": 59, "3 eV": 23, "5 eV": 7.6}, "plasmonic_quality_−ε1/ε2_at_633_nm": 0.03, "colour_CIELAB": {"L*": 88, "a*": -1, "b*": -3, "C*": 3}, "sunlight_absorbed_by_an_opaque_piece_percent": 29, "daylight_through_a_10_nm_film_percent": 5, "width_of_hyperbolic_range_eV": 0.0, "absorption_of_a_small_sphere_in_water_um2_per_um3": {"400 to 700 nm": 5.5, "700 to 1350 nm": 2.0}, "mean_interband_ε2_from_800_to_2500_nm": 66}, "ground_state": {"method": "r²SCAN", "program": "dft", "energy_above_hull_meV_per_atom": 8, "magnetic_order": "none"}, "notes_on_the_results": {"notes": ["The free electrons' plasma energy is 5.36 eV (5.5 along a, 5.5 along b and 5.1 along c). The mean ε₁ first rises through zero at 0.58 eV, but with an ε₂ of 62 that is too damped to count as a plasmon. The mean ε has no plasmon up to 24 eV.", "Up to 8 eV, the mean ε₂ of the transitions between bands has a local peak of 83 at 1.1 eV. It is already over 1 at 0.3 eV, the lowest energy that is looked at, so no onset is given.", "The absorption of a small sphere of it in water has no strong, clear peak between 0.5 and 5 eV, but rises to 46 μm² per μm³ by 5 eV. The sphere's plasmon needs ε₁ near −3.5 and a small ε₂.", "From 1.54 eV to 1.92 eV, ε₁ is negative for one polarisation and positive for another, and that is the widest of several such stretches. But to count as hyperbolic it has to be larger in size than ε₂ in both, and no such range is 0.05 eV wide. Within that stretch it comes nearest at 1.68 eV, where ε is −2.8 + 64i along a, 6.8 + 67i along b and −4.7 + 63i along c."]}, "run_times": {"this_property": ["r²SCAN single point with independent-particle optics (8 atoms, 512 k-points, 141 bands, k·p interpolation between the k-points): 3.0 min on 4 vCPUs (Intel Xeon)."]}}